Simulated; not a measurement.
{"formula": "PbBiO2I", "space_group": "Cmcm", "property": "effective masses", "method": {"name": "r²SCAN without spin–orbit coupling or phonons, as the bare bands' conductivity masses, averaged over each edge's carriers at 300 K", "program": "The DFT code and BoltzTraP2 26.3.1", "known_error": "Without spin–orbit coupling, masses in compounds of Tl, Pb, Bi, Po or At can be far off, and in our tests on two lead chalcogenides were about four times the measured ones or more."}, "notes": ["A carrier's mass is the harmonic mean over directions.", "The distance to the next band is the least at one k-point, among the states within 0.1 eV of the edge.", "Spin–orbit coupling on its heavy atoms can change the masses markedly.", "Coordinates of k are in the reciprocal axes of the conventional cell.", "The remaining notes are on the crystal's structure and ground state.", "With spin–orbit coupling a gap in r²SCAN is usually too narrow, so it needn't be nearer the real one than the gap without."], "values": {"electron_mass_mₑ": 0.34, "electron_masses_by_direction_mₑ": {"along c": 0.23, "along a": 0.31, "along b": 0.76}, "electron_density_of_states_mass_mₑ": 0.41, "effective_density_of_conduction_states_at_300_K_per_cm3": 6.5e+18, "conduction_bottom_at": "Γ", "distance_to_the_next_conduction_band_eV": 0.03, "hole_mass_mₑ": 1.2, "hole_masses_by_direction_mₑ": {"along c": 0.55, "along b": 2.8, "along a": 3.5}, "hole_density_of_states_mass_mₑ": 5.9, "effective_density_of_valence_states_at_300_K_per_cm3": 3.6e+20, "valence_top_at": "near k = (0.18, 1, 0.38)", "distance_to_the_next_valence_band_eV": 0.0}, "structure": {"cell": {"a": 5.813, "b": 13.719, "c": 5.733}, "sites": [["Pb", "4c", 0, 0.0933, 0.25], ["Bi", "4c", 0, 0.4221, 0.25], ["O", "8e", 0.2665, 0, 0], ["I", "4c", 0, 0.7547, 0.25]], "relaxed_in": "r²SCAN", "starting_structure": "a calculated one from the Alexandria database"}, "ground_state": {"method": "r²SCAN", "program": "dft", "energy_above_hull_meV_per_atom": 0, "magnetic_order": "none"}, "notes_on_the_results": {"notes": ["The remaining notes are on the crystal's structure and ground state.", "Without spin–orbit coupling, a wide gap in r²SCAN of an oxide of Bi is typically within about 10% of the measured edge of absorption."]}, "run_times": {"this_property": ["r²SCAN single point with band energies, 2 runs (10 atoms, 36 k-points): 9 s (bands at 1 k-point) and 17 s (bands at 50 k-points) on 4 vCPUs (Intel Xeon).", "r²SCAN single point with band energies, 5 runs (10 atoms, 36 k-points): from 7 s (bands at 285 k-points) to 13 s (bands at 320 k-points) on 16 vCPUs, summing to 47 s.", "BoltzTraP2, band interpolation and Boltzmann transport (10 atoms, 6 bands, 796 irreducible k-points): 24 s on 4 vCPUs (AMD EPYC).", "Together these used 16 vCPU-minutes."]}}